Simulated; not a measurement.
{"material": "amorphous Hf₇₉Ba₁₂Al₉ oxide", "nominal_atomic_percent": {"Al": 3.17, "Ba": 4.23, "Hf": 27.87, "O": 64.73}, "how_its_cells_were_made": "The learned potential PET-MAD-S 1.6 cooled 6 melts of about 100 atoms (starting temperature 4400 to 4500 K) at 97 to 99 K/ps, with its pressure corrected to DFT's, to 45% of their starting temperature, and then to 300 K in a few ps. VASP, in r²SCAN+rVV10 without spin, then relaxed each glass's atoms and volume at 0 K. Springs kept the hot anions from pairing. So fast a quench leaves more disorder than a real glass has, and the composition may really crystallise or unmix.", "cell": "Number 6 of 6. One cell's values scatter about the glass's.", "atoms_in_the_cell": {"Al": 4, "Ba": 4, "Hf": 28, "O": 66}, "structure": {"method": "A learned potential's quench, last relaxed in r²SCAN+rVV10 by our DFT code.", "cubic_cell_side_angstrom": 11.001, "positions_angstrom": {"Al": [[6.68, 2.52, 5.86], [1.33, 2.13, 8.43], [7.25, 1.21, 1.3], [0.31, 3.51, 10.93]], "Ba": [[3.25, 5.39, 9.67], [7.08, 0.72, 8.84], [0.58, 7.14, 7.51], [3.61, 1.81, 0.05]], "Hf": [[9.57, 3.99, 2.22], [9.47, 1.4, 5.37], [4.8, 10.67, 6.23], [4.66, 1.1, 3.42], [6.39, 5.18, 7.66], [2.06, 10.06, 1.73], [10.39, 10.63, 8.24], [6.96, 3.96, 10.93], [8.78, 6.89, 9.62], [1.74, 4.88, 2.08], [3.82, 5.55, 5.5], [1.57, 10.79, 5.6], [7.44, 10.11, 3.21], [9.34, 9.46, 0.45], [6.23, 7.76, 5.73], [9.38, 3.5, 8.11], [3.62, 2.48, 6.74], [9.03, 5.23, 5.0], [9.69, 8.97, 5.4], [5.26, 8.1, 8.93], [4.47, 6.58, 2.38], [2.6, 8.17, 4.43], [6.2, 3.76, 3.16], [7.59, 6.95, 1.62], [2.63, 10.0, 8.91], [10.66, 0.9, 2.32], [0.93, 3.18, 4.74], [4.97, 9.35, 0.77]], "O": [[6.36, 1.97, 10.96], [7.7, 8.73, 4.79], [8.84, 0.35, 1.45], [1.97, 3.7, 0.29], [4.64, 7.53, 4.58], [10.09, 3.59, 5.99], [1.06, 0.6, 9.26], [7.45, 3.47, 7.25], [4.81, 2.7, 2.18], [3.22, 9.47, 5.94], [10.29, 8.07, 10.17], [0.61, 1.19, 4.32], [10.52, 10.83, 6.14], [2.42, 6.81, 5.99], [3.33, 8.36, 2.21], [2.91, 2.91, 8.58], [10.87, 4.72, 3.72], [10.39, 2.48, 1.0], [4.97, 7.5, 10.81], [7.62, 3.61, 4.66], [6.12, 5.34, 1.56], [2.62, 6.19, 3.53], [9.75, 2.41, 3.5], [5.73, 4.6, 9.5], [10.92, 4.96, 0.99], [5.47, 1.56, 6.94], [4.78, 4.22, 6.83], [6.0, 8.04, 2.23], [7.29, 6.04, 5.9], [4.1, 10.94, 1.87], [8.42, 3.28, 9.8], [5.92, 9.24, 7.13], [9.43, 5.53, 8.24], [7.65, 1.03, 5.78], [7.01, 6.96, 8.6], [3.41, 0.99, 5.16], [9.62, 1.49, 7.68], [2.89, 9.88, 10.89], [5.3, 2.66, 4.71], [7.8, 8.13, 10.94], [0.04, 9.86, 1.55], [9.44, 8.95, 7.4], [8.46, 5.62, 3.04], [3.51, 0.34, 7.78], [0.7, 8.79, 5.14], [5.58, 10.39, 4.39], [9.17, 10.58, 9.81], [8.63, 8.6, 2.28], [2.15, 10.1, 3.73], [7.73, 3.17, 1.73], [5.26, 9.91, 9.77], [3.27, 8.11, 8.67], [5.0, 6.66, 7.1], [1.54, 0.95, 1.63], [1.11, 9.63, 7.7], [2.02, 3.29, 3.12], [3.3, 5.65, 1.11], [9.85, 6.93, 5.46], [2.53, 3.97, 5.69], [1.42, 1.83, 6.67], [5.03, 5.22, 3.87], [0.22, 3.35, 9.15], [6.73, 1.12, 3.01], [6.64, 10.39, 1.2], [9.27, 10.72, 4.0], [8.34, 5.61, 0.13]]}}, "density": {"method": "The volume that VASP's r²SCAN+rVV10 gave after the learned potential's quench.", "known_error": "It was 4% from the measured density (root mean square) in 45 oxide glasses and dense films.", "g_per_cm3": 8.37}, "thermal_conductivity": {"method": "Calculated by the harmonic theory of Allen and Feldman, in r²SCAN+rVV10 without spin, by our plane-wave PAW DFT code. That relaxed the cell's atoms again at its volume, to 0.003 eV/Å, and found its force constants by perturbation theory, at 500 eV and Γ. They were interpolated to 4×4×4 wavevectors, with the long-ranged forces of the Born charges. A mode's diffusivity sums its couplings to the others by the heat flux, and we gave that sum's delta function a Gaussian's standard deviation of 1.1 meV, which is four spacings of the lower half of the modes. The modes have Bose–Einstein statistics, and the structure is frozen at every temperature. Anharmonicity, the long free paths of sound waves, any electrons' heat and a film's interfaces are left out.", "known_error": "It usually reads low, and it failed its check on films. For about 55 bulk oxide glasses at room temperature, it gave a median 0.8 of the measured value, and 0.65 to 1.1 for eight in ten. About a quarter of those were measured as diffusivities, which we multiplied by our own heat capacities. For 19 oxide and nitride films the median was 0.8 too, but that range was 0.5 to 1.6, and it predicted the changes between one laboratory's films no better than assuming none. In–Zn and In–Ga–Zn oxides read 0.45 to 0.75, and no oxide of Hf or Zr could be checked. Other temperatures are nearly unchecked, and the cold values can be much lower still, as Si₃N₄'s was at 100 K.", "at_300_k_w_per_m_k": 0.74, "along_x_y_and_z_at_300_k_w_per_m_k": [0.712, 0.768, 0.74], "by_temperature_w_per_m_k": {"100 K": 0.369, "150 K": 0.502, "200 K": 0.606, "250 K": 0.684, "300 K": 0.74, "400 K": 0.811, "500 K": 0.851, "600 K": 0.876}}, "dielectric_response": {"method": "Perturbation theory in r²SCAN+rVV10 by our DFT code, on a shifted 2×2×2 mesh, with the ions' part from the harmonic modes at Γ. One soft mode can dominate that part in a cell.", "known_error": "These weren't themselves checked against measurements. In 356 oxide cells both constants were a median 2% above those of a method in VASP, whose static constant erred by about 25% against measured oxides. That one was 1.6 to 1.8 times too high for five of nine films with much La or Zr, and only 0.4 to 0.6 of the four highest measured constants, those of Nb₂O₅, SrTa₂O₆, LaLuO₃ and a bismuth borate.", "electronic_dielectric_constant": 4.06, "static_dielectric_constant": 17.3, "mean_born_charges_e": {"Al": 2.9, "Ba": 2.88, "Hf": 4.82, "O": -2.4}}, "run_times": ["r²SCAN+rVV10 relaxation, perturbation theory with a field and Allen–Feldman sums in our DFT code (102 atoms): 861 s on 16 vCPUs (AMD EPYC)."]}